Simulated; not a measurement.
{"formula": "Ag2AlSbTe4", "space_group": "I-4", "property": "relaxed structure and formation energy", "method": {"name": "r²SCAN+rVV10", "program": "dft"}, "notes": ["A learned potential took the relaxation's first steps, and DFT finished it. No distortion of lower symmetry was looked for, except any that an order of spins or orbitals brings, so the crystal may be unstable against one.", "The values with spin–orbit coupling rest on a further run, with no atom moved. All the others leave it out.", "The hull is built from a list of measured and predicted phases of these elements, in the same method. Most of those were relaxed by a learned potential and then loosely by DFT, which in a few left the potential's cell as it was.", "In our tests the cohesive energies of 22 transition metals missed by 0.4 eV per atom on average, and a compound carries its elements' errors in proportion.", "A label such as Ag1 counts that element's sites, in the structure's order.", "The formation energy is relative to fcc Ag, fcc Al, rhombohedral Sb and trigonal Te.", "Our list of phases has no other structure of this formula, so none was compared.", "r²SCAN+rVV10 puts Cu's and Ag's filled d levels too high, so such a compound's gap is typically 0.6 to 1.1 eV too narrow, and can close.", "With spin–orbit coupling a gap in r²SCAN+rVV10 is usually too narrow, so it needn't be nearer the real one than the gap without."], "caution": "Some of these results are doubtful; see the notes after them.", "values": {"formation_energy_eV_per_atom": -0.133, "energy_above_hull_meV_per_atom": 121, "cohesive_energy_eV_per_atom": 2.99, "band_gap_eV": 0.81, "gap_is_direct": false, "least_direct_gap_eV": 1.08, "density_g_per_cm3": 5.44, "volume_Å3_per_atom": 33.39, "magnetic_order": "none", "formation_energy_with_spin_orbit_eV_per_atom": -0.125, "band_gap_with_spin_orbit_eV": 0.66, "least_direct_gap_with_spin_orbit_eV": 0.85, "dimensions_of_bonding": 3, "is_polar": false, "nearest_neighbours_Å": {"Al–Te": 2.63, "Ag–Te": 2.77, "Sb–Te": 2.98}, "neighbours": {"Ag1": "4 Te at 2.80 Å [AgTe₄ tetrahedron, angles 106 to 117°]", "Ag2": "4 Te at 2.77 Å [AgTe₄ tetrahedron, angles 102 to 113°]", "Al": "4 Te at 2.63 Å [AlTe₄ tetrahedron]", "Sb": "4 Te at 2.98 Å [SbTe₄ tetrahedron]", "Te": "1 Al at 2.63 Å, 2 Ag at 2.77 and 2.80 Å and 1 Sb at 2.98 Å"}, "lowest_mixture_of_other_formulas": [{"formula": "AgAlTe2", "space_group": "I-42d", "share_of_atoms": 0.5, "formation_energy_eV_per_atom": -0.398, "structure_is_from": "the Materials Project"}, {"formula": "Sb2Te3", "space_group": "R-3m", "share_of_atoms": 0.312, "formation_energy_eV_per_atom": -0.128, "structure_is_from": "the Materials Project"}, {"formula": "Ag2Te", "space_group": "P2_1/c", "share_of_atoms": 0.188, "formation_energy_eV_per_atom": -0.081, "structure_is_from": "the Materials Project"}], "energy_above_that_mixture_meV_per_atom": 121}, "structure": {"cell": {"a": 6.465, "c": 12.782}, "sites": [["Ag", "2a", 0, 0, 0], ["Ag", "2c", 0, 0.5, 0.25], ["Al", "2b", 0, 0, 0.5], ["Sb", "2d", 0, 0.5, 0.75], ["Te", "8g", 0.2242, 0.2533, 0.3861]], "relaxed_in": "r²SCAN+rVV10", "before_relaxation": {"source": "a calculated one from the Alexandria database", "space_group": "I-4", "cell": {"a": 6.549, "c": 12.963}, "sites": [["Ag", "2a", 0, 0, 0], ["Ag", "2c", 0, 0.5, 0.25], ["Al", "2b", 0, 0, 0.5], ["Sb", "2d", 0, 0.5, 0.75], ["Te", "8g", 0.225, 0.2518, 0.3859]]}}, "notes_on_the_results": {"notes": ["In a separate calculation of its elastic constants at 0 K, a strain lowered the structure's energy, so it came out mechanically unstable. These values are for it undistorted.", "Through its 4 Te, each Ag shares corners with 4 Ag (Ag–Te–Ag 109°), 4 Al and 4 Sb. Through its 4 Te, Al shares corners with 8 Ag and 4 Sb. Through its 4 Te, Sb shares corners with 8 Ag and 4 Al.", "No moments survive from a start with parallel spins.", "The band gap is indirect, from a point near k = (0.09, 0.32, 0) to a point near k = (0, 0, 0.44). The least direct gap lies at a point near k = (0.09, 0.35, 0). Here k is in the reciprocal axes of the conventional cell."], "on_the_method": {"known_error": "On compounds with a large volume per atom in our tests, it missed measured formation enthalpies by 0.06 eV per atom and volumes by 1.7% on average. Its competing phases and elements may have used any of our builds. Put on one zero, their energies agreed within 0.13 meV per atom in nine of ten, but about one magnetic run in fifty ended in another state."}}, "run_times": {"relaxation_and_ground_state": ["The learned potential PET-MAD, first guess at the structure, which DFT may not use (8 atoms): 10 s on 4 vCPUs (Intel Xeon).", "r²SCAN+rVV10 single point, 3 runs (8 atoms): from 11 s (4×4×4 k-mesh) to 15 s (32 k-points, spin-polarised) on 4 vCPUs (AMD EPYC), summing to 40 s.", "r²SCAN+rVV10 relaxation (8 atoms, 32 k-points, 5 steps): 14 s on 4 vCPUs (AMD EPYC).", "r²SCAN+rVV10 single point with band energies, 2 runs (8 atoms, 5×5×5 k-mesh): 10 s (bands at 65 k-points) and 12 s (bands at 82 k-points) on 16 vCPUs (AMD EPYC).", "r²SCAN+rVV10 single point with band energies, 2 runs (8 atoms, 5×5×5 k-mesh): 20 s (bands at 15 k-points) and 24 s (bands at 41 k-points) on 4 vCPUs (AMD EPYC).", "r²SCAN+rVV10+SOC single point with band energies, 2 runs (8 atoms, 4×4×4 k-mesh): 11 s (with a search for the band edges over many further k-points) and 14 s (bands at 11 k-points) on 16 vCPUs (AMD EPYC).", "Together these used 20 vCPU-minutes."]}}